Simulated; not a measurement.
{"title": "Selective deposition: binding and first reactions of GeH₄ [germane] on Si(100)-(2×1), with one Cl on each dimer atom", "notation": "A star marks what is bound to the surface.", "series": [{"series": "Selective deposition: GeH₄ [germane] on each surface", "what_changes": "the surface"}, {"series": "Selective deposition: each precursor on Si(100)-(2×1), with one Cl on each dimer atom", "what_changes": "the precursor"}], "method": {"slab": "The slab was cut from the bulk crystal, with 7 atomic layers and an H-capped back. The lowest 2 layers and their H are held. For this record DFT relaxed all but the 32 held atoms of the slab's 80 (Si₅₆H₁₆Cl₈), in a periodic cell of 10.87 by 10.87 Å at 90° (1.18 nm²) that is 27.5 Å high.", "dft": "Plane-wave PAW DFT, with a cutoff of 510 eV (around which the plane waves fade out), a 2×2 mesh of k-points shifted from Γ by 0.5 and 0.5 of a step, Gaussian smearing of 0.01 eV and a dipole correction. Each gas is one molecule in a box, at the same cutoff. Structures were converged on r²SCAN+rVV10's own forces, to 0.03 eV/Å unless a doubt says otherwise, by our optimiser, in which a learned potential only chooses the next point. Each energy is then a single point with a search for lower electronic states, magnetic ones included. The values in HSE06-D3(BJ), optB88-vdW, rev-vdW-DF2 and ωB97M-V are such single points on r²SCAN+rVV10's structures, and not those methods' own minima or saddles.", "search_for_poses": "Poses of the whole molecule were proposed by the learned potential PET-MAD-S 1.6.0 and another learned potential, from 208 starts and by brief heating. DFT relaxed 7 of the lowest. The bound state is the lowest that stayed whole, of those and of the reactions' own starts, and a lower one may exist.", "search_for_reactions": "The sorts of reaction were chosen by rule, from the molecule's groups and the face's sites. Each was searched with the potential PET-MAD (PET-MAD-S 1.6, learned from r²SCAN without spin), with D3(BJ) added, from many docked starts at a few sites of each kind and from the lowest poses, by climbing from half-made bonds and by driving them. A second search with a learned potential proposed further paths. DFT followed the likeliest paths of the likeliest sorts, going by their tops and by how firmly their products are held. A product is its own path's, and a lower one may lie at another site. A saddle has a negative curvature in DFT, and was followed down on both sides. No barrier was searched for between the gas, the bound state and a path's own start. A lower path, or another reaction altogether, may exist.", "warnings": "The optimiser's points go through the program's interface for dynamics, which can warn of a trajectory's energy whenever the search jumps to an unrelated structure. A real change of electronic state at a given structure shows against its single point, and is then listed as a doubt.", "states": "All of these are r²SCAN+rVV10's, unless a key names another method. An atom's number is its place in the cell, and a bonded neighbour is any atom within about 1.3 times the sum of the covalent radii, which at a saddle can be a mere contact. Energies count from the surface before the step, with any arriving gas far away. An imaginary wavenumber is from DFT's curvature along a direction that the optimiser's model gave, so its size is a lower limit. Bader's charges are left out where their basins were doubtful, and on a slab with covalent bonds between like atoms, where their signs can mislead. Löwdin's are on another scale, and are too positive by the electrons that their orbitals miss, as their mean shows. A slab's gap and edges are those of the whole thin slab at its k-points, surface states and underside included, so they aren't the material's own. Those points omit Γ, so they can overstate even the slab's gap, and serve only to compare states. Where a molecule has no bound empty level, its LUMO is a state of its box. The dipole is the whole cell's, and is positive where its positive end is on top. Lists of vibrations hold the other atoms still, and so can give a smaller imaginary one. Positions are those of the molecule and the atoms that hold it, with the vacuum along +z."}, "known_errors": ["This method's transition states missed our check against measurements: r²SCAN+rVV10 put 18 of 19, mostly of small molecules on silicon and metals, lower against the gas than experiments do, and was off by 0.38 eV on average (76% of their mean size, or 3.7 decades in a rate at 250 °C), and rev-vdW-DF2 by 0.30 eV (59%). A second check judged r²SCAN+rVV10's mean errors by pass marks that we fixed beforehand. Its measurements are mostly of small molecules, and its desorptions mostly of weakly bound ones, near 200 K. The 55 free-energy barriers to desorption from metals were 22% off, mostly too high, which passes, but is no better than guessing one value for all (rev-vdW-DF2 was 30% off, mostly too low, and misses). Without Au and Ag r²SCAN+rVV10's error is 32%, which would miss. The 31 on bare oxides and graphite were 18% off, which passes (rev-vdW-DF2 was 29% off, and misses). The 20 prefactors of desorption were 1.5 decades off, mostly too high, which only just passes, but is no better than guessing one value for all. The 16 free-energy barriers to a first reaction on metals were 26% off, mostly too low, which misses (rev-vdW-DF2 was 26% off, mostly too low, and misses). The 14 free-energy barriers to a layer's decomposition on metals were 51% off, mostly too high, which misses, and is no better than guessing one value for all (rev-vdW-DF2 was 50% off, and misses). The worst was four times too high, in a perfect layer that left its fragments no free site, and 3 more layers gave no value. The 10 chances that a precursor reacts at a collision were 4.2 decades off, too high in 8, which misses, and is no better than guessing one value for all (rev-vdW-DF2 was 4.0 decades off, too high in 8, and misses). About half of those references are our estimates from the dose that saturates a face, whereas the calculation is for its best site. The 12 chances that H₂ or CH₄ reacts at a collision with a metal were 1.6 decades off, too high in 12, which passes (rev-vdW-DF2 was 1.0 decades off, too high in 10, and passes). The 43 full layers' densities were 27% off, which misses. On metals the outcome was right for 42 of 43 molecules that react on heating, and 18 of 27 that leave whole, which misses. Another 5 of its slowest cases hadn't ended. No rate was checked for a precursor of Mo, Ru or Hf, on a native oxide, or for any precursor on a layer.", "In r²SCAN+rVV10, 39 bound states moved by 0.02 eV on average (1% of the binding), and by 0.2 eV at most. The tops of 34 fastest reactions moved by 0.11 eV (11% of the barrier): four were lower by 0.1 to 0.5 eV, and three were higher, the worst by 0.8 and 1.2 eV. Once a slower reaction's top fell by 0.5 eV, which made it the fastest. Both searches share their potentials and their rules for sites, so they can miss the same path.", "Outside the rates, energies are electronic ones, extrapolated to no smearing, with no zero-point, thermal or entropy terms and no spin–orbit coupling. They hold for this slab and coverage, and the slab's size wasn't varied for this case.", "The face is one ideal slab, without steps, defects or impurities other than any that its description names, and it carries one such molecule in each cell.", "These are calculated steps on ideal slabs, and no forecast of whether or where a film grows, even where the methods agree. A rule that we built on such steps called 22 of 50 published cases of selective deposition rightly (44%), where always saying “no selectivity” gets 25."], "binding": {"value": {"quantity": "adsorption energy, which is negative where it binds. With its sign turned it's the barrier to desorption, if none lies in the way of adsorption", "eV": {"r²SCAN+rVV10": -0.14, "HSE06-D3(BJ)": -0.18, "optB88-vdW": -0.19, "rev-vdW-DF2": -0.13, "ωB97M-V": -0.16}, "agreement": "The slab's 5 methods with dispersion agree on the sign, and span 0.06 eV, or 43% of r²SCAN+rVV10's value."}, "relaxed_poses_above_the_lowest_in_r²SCAN+rVV10_eV": "0.00, 0.00, 0.00, 0.00, 0.00, 0.01, 0.01. These are the relaxations' own energies, before any search for a lower magnetic state.", "held_by": "no bond or hydrogen bond, going by distances", "shortest_distances_Å": {"its Ge to the face's Cl": 3.71}, "states": {"the surface alone": {"bonded_neighbours_Å": {"Cl73": "Si49 2.06", "Cl77": "Si53 2.06"}, "loewdin_charges_e": {"Cl73": -0.2, "Cl77": -0.2, "mean of all atoms": 0.04}, "gap_eV": {"r²SCAN+rVV10": 1.5, "HSE06-D3(BJ)": 1.95}, "band_edges_from_the_vacuum_eV": {"r²SCAN+rVV10": {"highest_filled": -6.22, "lowest_empty": -4.71}, "HSE06-D3(BJ)": {"highest_filled": -6.55, "lowest_empty": -4.6}}, "dipole_e_Å": -0.66}, "the free molecule": {"bonded_neighbours_Å": {"Ge81": "H83 1.52, H85 1.52, H84 1.52, H82 1.52", "H84": "Ge81 1.52"}, "loewdin_charges_e": {"Ge81": 0.39, "H84": -0.04, "mean of all atoms": 0.04}, "homo_lumo_gap_eV": {"r²SCAN+rVV10": 8.5, "HSE06-D3(BJ)": 8.66}}, "the bound molecule": {"bonded_neighbours_Å": {"Cl73": "Si49 2.06", "Cl77": "Si53 2.06", "Ge81": "H85 1.52, H83 1.52, H84 1.52, H82 1.52", "H84": "Ge81 1.52"}, "loewdin_charges_e": {"Cl73": -0.19, "Cl77": -0.19, "Ge81": 0.37, "H84": -0.05, "mean of all atoms": 0.04}, "gap_eV": {"r²SCAN+rVV10": 1.5, "HSE06-D3(BJ)": 1.95}, "dipole_e_Å": -0.66}}, "vibrations": {"method": "r²SCAN+rVV10, harmonic, with imaginary wavenumbers written as negative", "moving_atoms": "H4Ge", "zero_point_energy_less_the_reactants_eV": 0.02, "wavenumbers_per_cm": [2176, 2172, 2168, 2156, 939, 937, 820, 819, 815, 109, 77, 71, 33, 21, 14]}, "positions_Å": "Si49 3.22 4.93 14.93; Si53 -3.22 5.94 14.94; Cl73 2.73 5.44 16.87; Cl77 -2.73 5.44 16.87; Ge81 0.66 5.50 19.95; H82 1.51 6.74 19.67; H83 1.55 4.27 19.93; H84 -0.41 5.38 18.87; H85 0.01 5.64 21.31"}, "reactions": [{"sort": "a swap of its H for the face's Cl", "equation": "Cl* + GeH₄ → H* + GeH₃Cl", "reacting_bonds": {"where_the_path's_search_began": "in place of a Cl atom bonded to one Si", "bonds_to_form": ["Ge81–Cl76", "H82–Si52"], "bonds_to_break": ["Cl76–Si52", "Ge81–H82"]}, "outcome": "One saddle was found on the path. DFT relaxed another start at this site to a minimum with the by-product still adsorbed, and that gives the products on the surface. No way to it was joined.", "clusters": "A value “on a cluster” is the slab's in ωB97M-V, plus the named method's less ωB97M-V's on H13ClGeSi4, which is cut from each structure around the reacting atoms, with H on its 9 cut bonds. A gas is its own cluster. Those runs are the DFT code's, all-electron and scalar-relativistic, with the functionals in x2c-TZVPPall with added diffuse functions, and with no counterpoise correction. CCSD(T) is on restricted Hartree–Fock orbitals, with a frozen core and frozen natural orbitals, in x2c-TZVPPall, and MP2 adds the step to x2c-QZVPPall with diffuse functions, without extrapolating. Whatever the cluster leaves out, such as most of a molecule's binding by dispersion, stays the hybrid's. As a test of the cut, the change from r²SCAN+rVV10 to ωB97M-V in the barrier differs by 0.11 eV between cluster and slab, or 7% of that value.", "values": [{"quantity": "barrier, from the bound molecule to the highest saddle", "eV": {"r²SCAN+rVV10": 1.66, "HSE06-D3(BJ)": 1.6, "optB88-vdW": 1.54, "rev-vdW-DF2": 1.53, "ωB97M-V": 1.7}, "agreement": "The slab's 5 methods with dispersion span 0.17 eV, or 10% of r²SCAN+rVV10's value."}, {"quantity": "energy of the highest saddle, from the reactants apart", "eV": {"r²SCAN+rVV10": 1.52, "CCSD(T) on a cluster": 1.64, "HSE06-D3(BJ)": 1.42, "optB88-vdW": 1.35, "rev-vdW-DF2": 1.4, "ωB97M-V": 1.54}, "agreement": "The slab's 5 methods with dispersion agree on the sign, and span 0.19 eV, or 12% of r²SCAN+rVV10's value."}, {"quantity": "reaction energy with all the products on the surface, from the reactants apart", "eV": {"r²SCAN+rVV10": 0.06, "HSE06-D3(BJ)": 0.04, "optB88-vdW": 0.01, "rev-vdW-DF2": 0.08, "ωB97M-V": 0.03}, "agreement": "The slab's 5 methods with dispersion agree on the sign, and span 0.07 eV, about a value near zero."}, {"quantity": "reaction energy with the by-product in the gas, from the reactants apart", "eV": {"r²SCAN+rVV10": 0.25, "CCSD(T) on a cluster": 0.24, "HSE06-D3(BJ)": 0.27, "optB88-vdW": 0.26, "rev-vdW-DF2": 0.24, "ωB97M-V": 0.24}, "agreement": "The slab's 5 methods with dispersion agree on the sign, and span 0.03 eV, or 12% of r²SCAN+rVV10's value."}, {"quantity": "desorption energy of the by-product, which includes the surface's relaxation afterwards, with no barrier searched for", "eV": {"r²SCAN+rVV10": 0.19, "HSE06-D3(BJ)": 0.24, "optB88-vdW": 0.25, "rev-vdW-DF2": 0.17, "ωB97M-V": 0.21}, "agreement": "The slab's 5 methods with dispersion agree on the sign, and span 0.08 eV, or 42% of r²SCAN+rVV10's value."}], "states": [{"state": "the path's start", "is": "a minimum", "energy_eV": -0.11, "lengths_Å": {"Ge81–Cl76": 4.01, "H82–Si52": 4.18, "Cl76–Si52": 2.06, "Ge81–H82": 1.51}, "bonded_neighbours_Å": {"Si52": "Cl76 2.06, Si43 2.36, Si44 2.36, Si49 2.42", "Cl76": "Si52 2.06", "Ge81": "H82 1.51, H83 1.52, H84 1.52, H85 1.52", "H82": "Ge81 1.51"}, "loewdin_charges_e": {"Si52": 0.37, "Cl76": -0.19, "Ge81": 0.37, "H82": -0.06, "mean of all atoms": 0.04}, "gap_eV": {"r²SCAN+rVV10": 1.5, "HSE06-D3(BJ)": 1.95}, "dipole_e_Å": -0.68}, {"state": "the saddle", "is": "a saddle", "energy_eV": 1.52, "lengths_Å": {"Ge81–Cl76": 2.59, "H82–Si52": 1.59, "Cl76–Si52": 2.47, "Ge81–H82": 1.84}, "angles_deg": {"Si52–Cl76–Ge81": 79, "H82–Ge81–Cl76": 68, "Cl76–Si52–H82": 75, "Ge81–H82–Si52": 139}, "imaginary_wavenumber_per_cm": 296, "bonded_neighbours_Å": {"Si52": "H82 1.59, Si44 2.34, Si43 2.35, Si49 2.44, Cl76 2.47", "Cl76": "Si52 2.47, Ge81 2.59", "Ge81": "H83 1.51, H85 1.52, H84 1.53, H82 1.84, Cl76 2.59", "H82": "Si52 1.59, Ge81 1.84"}, "loewdin_charges_e": {"Si52": 0.32, "Cl76": -0.34, "Ge81": 0.62, "H82": -0.11, "mean of all atoms": 0.04}, "gap_eV": {"r²SCAN+rVV10": 1.48, "HSE06-D3(BJ)": 1.94}, "dipole_e_Å": -0.25}, {"state": "the path's end", "is": "a minimum", "energy_eV": 0.27, "lengths_Å": {"Ge81–Cl76": 2.18, "H82–Si52": 1.48, "Cl76–Si52": 3.4, "Ge81–H82": 2.91}, "bonded_neighbours_Å": {"Si52": "H82 1.48, Si43 2.35, Si44 2.35, Si49 2.39", "Cl76": "Ge81 2.18", "Ge81": "H83 1.52, H84 1.52, H85 1.52, Cl76 2.18", "H82": "Si52 1.48"}, "loewdin_charges_e": {"Si52": 0.17, "Cl76": -0.27, "Ge81": 0.61, "H82": -0.05, "mean of all atoms": 0.04}, "gap_eV": {"r²SCAN+rVV10": 1.55, "HSE06-D3(BJ)": 1.99}, "dipole_e_Å": -0.24}, {"state": "the surface after the step", "is": "a minimum", "lengths_Å": {"H82–Si52": 1.49}, "bonded_neighbours_Å": {"Si52": "H82 1.49, Si44 2.36, Si43 2.36, Si49 2.41", "H82": "Si52 1.49"}, "loewdin_charges_e": {"Si52": 0.16, "H82": -0.02, "mean of all atoms": 0.04}, "gap_eV": {"r²SCAN+rVV10": 1.53, "HSE06-D3(BJ)": 1.97}, "band_edges_from_the_vacuum_eV": {"r²SCAN+rVV10": {"highest_filled": -6.16, "lowest_empty": -4.63}, "HSE06-D3(BJ)": {"highest_filled": -6.49, "lowest_empty": -4.51}}, "dipole_e_Å": -0.61}, {"state": "the leaving gas", "is": "a molecule of GeH₃Cl", "lengths_Å": {"Ge81–Cl76": 2.15}, "bonded_neighbours_Å": {"Cl76": "Ge81 2.15", "Ge81": "H84 1.52, H83 1.52, H85 1.52, Cl76 2.15"}, "loewdin_charges_e": {"Cl76": -0.29, "Ge81": 0.65, "mean of all atoms": 0.05}, "homo_lumo_gap_eV": {"r²SCAN+rVV10": 6.65, "HSE06-D3(BJ)": 7.32}}, {"state": "the products together on the surface", "bonded_neighbours_Å": {"Si52": "H82 1.49, Si43 2.36, Si44 2.36, Si49 2.41", "Cl76": "Ge81 2.16", "Ge81": "H84 1.52, H85 1.52, H83 1.52, Cl76 2.16", "H82": "Si52 1.49"}, "loewdin_charges_e": {"Si52": 0.16, "Cl76": -0.29, "Ge81": 0.62, "H82": -0.01, "mean of all atoms": 0.04}, "gap_eV": {"r²SCAN+rVV10": 1.53, "HSE06-D3(BJ)": 1.98}, "dipole_e_Å": -0.68}], "vibrations_at_its_top": {"method": "r²SCAN+rVV10, harmonic, with imaginary wavenumbers written as negative", "moving_atoms": "H4ClGeSi", "zero_point_energy_less_the_reactants_eV": 0.02, "wavenumbers_per_cm": [2215, 2168, 2120, 1700, 1053, 908, 838, 770, 652, 542, 412, 349, 289, 248, 207, 182, 97, 58, 47, 38, -292]}, "positions_Å": {"the saddle": "Si43 3.99 1.44 13.71; Si44 6.72 4.16 13.69; Si49 3.23 4.92 14.89; Si52 4.97 3.21 14.92; Cl76 6.54 1.54 15.85; Ge81 5.81 2.80 17.99; H82 4.98 3.46 16.49; H83 4.71 1.82 18.33; H84 5.53 4.24 18.44; H85 7.21 2.40 18.42", "the surface after the step": "Si43 4.02 1.44 13.72; Si44 6.72 4.14 13.72; Si49 3.23 4.92 14.94; Si52 4.94 3.21 14.96; H82 5.30 2.85 16.36"}}, {"sort": "scission of its Ge–H bond", "equation": "GeH₄ → GeH₃* + H*, opening one of the face's Si–Si bonds", "outcome": "All the structures that it had calculated, on any proposed path, were then linked to their near neighbours. The top that is given is the highest structure on the lowest such chain from the whole molecule to a product of this sort, perhaps at another site. That product is the one given on the surface. Any doubts or notes on a saddle or a path are the first search's.", "doubts": ["Its top is the highest structure on the lowest way through all that DFT's search calculated, and may be no true saddle."], "values": [{"quantity": "barrier, from the bound molecule to the approximate top", "eV": {"r²SCAN+rVV10": 2.13, "HSE06-D3(BJ)": 2.09, "optB88-vdW": 2.03, "rev-vdW-DF2": 1.99, "ωB97M-V": 2.35}, "agreement": "The slab's 5 methods with dispersion span 0.36 eV, or 17% of r²SCAN+rVV10's value."}, {"quantity": "energy of the approximate top, from the reactants apart", "eV": {"r²SCAN+rVV10": 1.99, "HSE06-D3(BJ)": 1.9, "optB88-vdW": 1.84, "rev-vdW-DF2": 1.86, "ωB97M-V": 2.19}, "agreement": "The slab's 5 methods with dispersion agree on the sign, and span 0.35 eV, or 18% of r²SCAN+rVV10's value."}, {"quantity": "reaction energy with all the products on the surface, from the reactants apart", "eV": {"r²SCAN+rVV10": 0.41, "HSE06-D3(BJ)": 0.27, "optB88-vdW": 0.34, "rev-vdW-DF2": 0.42, "ωB97M-V": 0.28}, "agreement": "The slab's 5 methods with dispersion agree on the sign, and span 0.15 eV, or 37% of r²SCAN+rVV10's value."}], "notes": ["HSE06-D3(BJ)'s values are less sure, since the program warned of the saddle and the approximate top (dispersion reference change)."], "states": [{"state": "the approximate top", "lengths_Å": {"Ge81–Si49": 2.81, "H83–Si52": 1.98, "Ge81–H83": 1.98, "Si49–Si52": 2.87}, "bonded_neighbours_Å": {"Si49": "H83 1.59, Cl73 2.16, Si48 2.35, Si41 2.36, Si52 2.87, Ge81 2.81", "Si52": "Cl76 2.09, Si44 2.34, Si43 2.34, Si49 2.87", "Ge81": "H84 1.51, H85 1.52, H82 1.52, Si49 2.81", "H83": "Si49 1.59"}, "loewdin_charges_e": {"Si49": 0.44, "Si52": 0.27, "Ge81": 0.36, "H83": 0.02, "mean of all atoms": 0.04}, "gap_eV": {"r²SCAN+rVV10": 1.4, "HSE06-D3(BJ)": 1.76}, "dipole_e_Å": -0.39}, {"state": "the products together on the surface", "bonded_neighbours_Å": {"Si49": "Cl73 2.10, Si41 2.37, Si48 2.38, Ge81 2.40", "Si52": "H83 1.50, Cl76 2.04, Si44 2.32, Si43 2.33", "Ge81": "H84 1.52, H85 1.52, H82 1.52, Si49 2.40", "H83": "Si52 1.50"}, "loewdin_charges_e": {"Si49": 0.34, "Si52": 0.51, "Ge81": 0.28, "H83": -0.13, "mean of all atoms": 0.04}, "gap_eV": {"r²SCAN+rVV10": 1.53, "HSE06-D3(BJ)": 1.98}, "dipole_e_Å": -0.52}]}], "rates": {"about": "Rates are by transition-state theory, from each named method's energies on r²SCAN+rVV10's structures, with a value for each temperature. The spread is the range of the methods' logarithms. rev-vdW-DF2 and optB88-vdW are close kin, so their agreement shows little. Gases are ideal, with their translation, rigid rotation, symmetry number and spin. Calculated vibrations are r²SCAN+rVV10's harmonic ones, of the whole molecule and of the surface's light atoms that it engages. A small imaginary one counts as real, and any under 50 cm⁻¹ is raised to that. Every site is taken to cover 0.2 nm², to match the calculated one, to ignore its neighbours and to trap each molecule that strikes it while it's empty. Desorption follows from that by detailed balance. “At once” marks a constant over kT/h, about 10¹³ s⁻¹, where this theory fails and no spread is given. A reaction's rate is how fast an unreacted site is converted for good, if that were its only reaction. A product can fall back until its by-product leaves, or until a further step uses it up, which is assumed to take a second. Only the time that a site spends unreacted is counted, so a rate can exceed that step's. The rate includes the wait for a molecule, so it can't exceed the collisions, and methods that all reach that limit may still differ on the barrier. Tunnelling, other conformers and a weakly bound molecule's free gliding are left out, so the spread isn't the whole error. These are single steps on an ideal face, and not rates of growth.", "celsius": [150, 250, 350, 450], "gas_pressure_Pa": 10, "log10_collisions_with_a_site_per_second": [4.5, 4.4, 4.4, 4.3], "the_whole_molecule": {"vibrations": "calculated", "entropy_of_adsorption_J_per_mol_K_at_250_C_and_1_bar": -96, "desorption": {"log10_prefactor_per_second_at_250_C": 13.2, "arrhenius_activation_energy_eV_at_250_C": {"r²SCAN+rVV10": 0.03, "optB88-vdW": 0.08, "HSE06-D3(BJ)": 0.07, "ωB97M-V": 0.05}, "log10_rate_constant_per_second": {"r²SCAN+rVV10": [12.9, 13.0, 13.0, 13.0], "rev-vdW-DF2": ["at once", "at once", 13.1, 13.1], "optB88-vdW": [12.2, 12.4, 12.6, 12.6], "HSE06-D3(BJ)": [12.4, 12.5, 12.6, 12.7], "ωB97M-V": [12.6, 12.8, 12.8, 12.8], "spread": [null, null, 0.5, 0.5]}}, "log10_share_of_sites_taken_if_it_did_not_react": {"r²SCAN+rVV10": [-8.4, -8.5, -8.6, -8.6], "rev-vdW-DF2": [-8.5, -8.6, -8.7, -8.7], "optB88-vdW": [-7.8, -8.0, -8.2, -8.3], "HSE06-D3(BJ)": [-7.9, -8.1, -8.3, -8.3], "ωB97M-V": [-8.2, -8.3, -8.4, -8.5], "spread": [0.7, 0.6, 0.5, 0.4]}}, "reactions": [{"equation": "Cl* + GeH₄ → H* + GeH₃Cl", "vibrations": "calculated", "over_its_transition_state_from_the_bound_molecule": {"log10_prefactor_per_second_at_250_C": 10.9, "arrhenius_activation_energy_eV_at_250_C": {"r²SCAN+rVV10": 1.64, "rev-vdW-DF2": 1.51, "optB88-vdW": 1.52, "HSE06-D3(BJ)": 1.58, "ωB97M-V": 1.67}, "log10_rate_constant_per_second": {"r²SCAN+rVV10": [-8.5, -4.8, -2.3, -0.5], "rev-vdW-DF2": [-7.0, -3.6, -1.2, 0.4], "optB88-vdW": [-7.1, -3.7, -1.3, 0.4], "HSE06-D3(BJ)": [-7.8, -4.2, -1.8, 0.0], "ωB97M-V": [-9.0, -5.2, -2.6, -0.7], "spread": [2.0, 1.6, 1.4, 1.1]}}, "log10_reverse_rate_constant_per_second": {"r²SCAN+rVV10": [-5.1, -1.8, 0.4, 2.0], "rev-vdW-DF2": [-3.5, -0.5, 1.5, 2.9], "optB88-vdW": [-3.6, -0.7, 1.4, 2.8], "HSE06-D3(BJ)": [-4.2, -1.1, 1.0, 2.5], "ωB97M-V": [-5.7, -2.3, 0.0, 1.6], "spread": [2.2, 1.8, 1.5, 1.3]}, "desorption_of_its_by_product": "at once", "log10_chance_that_a_colliding_molecule_reacts_before_it_leaves": {"r²SCAN+rVV10": [-21.4, -17.8, -15.3, -13.4], "rev-vdW-DF2": [-20.0, -16.6, -14.3, -12.6], "optB88-vdW": [-19.4, -16.1, -13.9, -12.2], "HSE06-D3(BJ)": [-20.2, -16.8, -14.4, -12.7], "ωB97M-V": [-21.6, -18.0, -15.4, -13.6], "spread": [2.2, 1.9, 1.5, 1.4]}, "log10_rate_per_site_per_second_if_it_were_the_only_reaction": {"r²SCAN+rVV10": [-17.0, -13.4, -10.9, -9.1], "rev-vdW-DF2": [-15.5, -12.2, -9.9, -8.3], "optB88-vdW": [-14.9, -11.7, -9.5, -7.9], "HSE06-D3(BJ)": [-15.7, -12.4, -10.1, -8.4], "ωB97M-V": [-17.2, -13.5, -11.0, -9.2], "spread": [2.3, 1.8, 1.5, 1.3]}}, {"equation": "GeH₄ → GeH₃* + H*, opening one of the face's Si–Si bonds", "note": "An approximate top stands in for its transition state, so its rate is rough. By r²SCAN+rVV10 at 350 °C its product mostly falls back, so its rate rests on the assumed further step, and would be higher if that is quicker.", "vibrations": "calculated", "over_its_transition_state_from_the_bound_molecule": {"log10_prefactor_per_second_at_250_C": 11.3, "log10_rate_constant_per_second": {"r²SCAN+rVV10": [-13.5, -8.8, -5.6, -3.2], "rev-vdW-DF2": [-11.9, -7.4, -4.4, -2.3], "optB88-vdW": [-12.4, -7.9, -4.8, -2.6], "HSE06-D3(BJ)": [-13.0, -8.4, -5.2, -2.9], "ωB97M-V": [-16.2, -11.0, -7.4, -4.8], "spread": [4.3, 3.6, 3.0, 2.5]}}, "log10_rate_per_site_per_second_if_it_were_the_only_reaction": {"r²SCAN+rVV10": [-21.9, -17.4, -15.3, -14.7], "rev-vdW-DF2": [-20.4, -16.4, -15.4, -14.8], "optB88-vdW": [-20.2, -16.0, -14.7, -14.2], "HSE06-D3(BJ)": [-20.9, -16.5, -14.2, -13.7], "ωB97M-V": [-24.4, -19.3, -15.8, -13.9], "spread": [4.2, 3.3, 1.6, 1.1]}}]}, "run_times": ["placing of the adsorbate's starts, by geometry alone: 2 s on 4 vCPUs (AMD EPYC).", "relaxations with a learned potential, and not DFT, 2 runs (85 atoms): 2 to 9 s each on one shared H100.", "anneals by molecular dynamics, and relaxations with a learned potential, and not DFT, 3 runs (80 to 85 atoms): 20 to 63 s each on one shared H100.", "search for poses with the learned potential PET-MAD-S 1.6.0 and D3 (85 atoms): 678 s on 16 vCPUs (AMD EPYC).", "r²SCAN+rVV10 relaxation, with the learned potential PET-MAD choosing the steps, 15 runs (80 to 85 atoms): 32 to 145 s each on 16 vCPUs (AMD EPYC, Intel Xeon).", "r²SCAN+rVV10 single point, with a search for lower electronic states, 16 runs (80 to 85 atoms): 50 to 206 s each on 16 vCPUs (AMD EPYC, Intel Xeon).", "r²SCAN+rVV10 relaxation of a molecule in the DFT code, with the learned potential PET-MAD choosing the steps, 2 runs (5 atoms): 23 to 29 s each on 8 vCPUs (AMD EPYC).", "r²SCAN+rVV10 single point of a molecule in the DFT code, with a search for lower electronic states, 2 runs (5 atoms): 23 to 32 s each on 8 vCPUs (AMD EPYC).", "search for the step's paths with the learned potential PET-MAD and D3(BJ), 2 runs (85 atoms): 2,014 to 3,582 s each on 16 vCPUs (AMD EPYC).", "first guesses at the step's saddles with the learned potential PET-MAD and D3(BJ), 2 runs (85 atoms): 250 to 282 s each on 16 vCPUs (AMD EPYC).", "searches for saddles and their ends with a learned potential, and not DFT, 6 runs (85 atoms): 4 to 238 s each on one shared H100.", "turning groups about their bonds, with no energies, 2 runs: 2 s each on 4 vCPUs (AMD EPYC).", "checks of the proposed structures with the learned potential PET-MAD and D3(BJ), 2 runs (85 atoms): 60 to 77 s each on 8 vCPUs (AMD EPYC).", "r²SCAN+rVV10 search for saddles and their ends in the DFT code, with the learned potential PET-MAD choosing the steps, 2 runs (85 atoms): 398 to 539 s each on 32 vCPUs (AMD EPYC).", "rev-vdW-DF2 single point of a molecule in the DFT code, with a search for lower electronic states, 2 runs (5 atoms): 19 to 31 s each on 8 vCPUs (AMD EPYC, Intel Xeon).", "optB88-vdW single point of a molecule in the DFT code, with a search for lower electronic states, 2 runs (5 atoms): 20 to 32 s each on 8 vCPUs (AMD EPYC, Intel Xeon).", "HSE06-D3(BJ) single point of a molecule in the DFT code, with a search for lower electronic states, 2 runs (5 atoms): 22 to 35 s each on 8 vCPUs (AMD EPYC, Intel Xeon).", "ωB97M-V single point of a molecule in the DFT code, with a search for lower electronic states, 2 runs (5 atoms): 52 to 119 s each on 8 vCPUs (AMD EPYC, Intel Xeon).", "rev-vdW-DF2 single point, with a search for lower electronic states, 5 runs (80 to 85 atoms): 36 to 125 s each on 16 vCPUs (AMD EPYC, Intel Xeon).", "optB88-vdW single point, with a search for lower electronic states, 5 runs (80 to 85 atoms): 41 to 93 s each on 16 vCPUs (AMD EPYC, Intel Xeon).", "HSE06-D3(BJ) single point, with a search for lower electronic states, 5 runs (80 to 85 atoms): 288 to 820 s each on 16 vCPUs (Intel Xeon).", "ωB97M-V single point, with a search for lower electronic states, 5 runs (80 to 85 atoms): 754 to 1,422 s each on 16 vCPUs (AMD EPYC).", "rev-vdW-DF2 single points on 4 structures in the DFT code, with a search for lower electronic states (85 atoms): 429 s on 16 vCPUs (Intel Xeon).", "optB88-vdW single points on 4 structures in the DFT code, with a search for lower electronic states (85 atoms): 649 s on 16 vCPUs (Intel Xeon).", "HSE06-D3(BJ) single points on 4 structures in the DFT code, with a search for lower electronic states (85 atoms): 892 s on 16 vCPUs (AMD EPYC).", "ωB97M-V single points on 4 structures in the DFT code, with a search for lower electronic states (85 atoms): 3,693 s on 16 vCPUs (AMD EPYC).", "rev-vdW-DF2 single points on 3 structures in the DFT code, with a search for lower electronic states (85 atoms): 316 s on 16 vCPUs (AMD EPYC).", "optB88-vdW single points on 3 structures in the DFT code, with a search for lower electronic states (85 atoms): 127 s on 16 vCPUs (AMD EPYC).", "HSE06-D3(BJ) single points on 3 structures in the DFT code, with a search for lower electronic states (85 atoms): 1,732 s on 16 vCPUs (AMD EPYC).", "ωB97M-V single points on 3 structures in the DFT code, with a search for lower electronic states (85 atoms): 3,287 s on 16 vCPUs (AMD EPYC).", "r²SCAN+rVV10 force constants by finite differences in the DFT code, 10 runs (80 to 85 atoms): 86 to 1,220 s each on 16 vCPUs (AMD EPYC, Intel Xeon).", "r²SCAN+rVV10 force constants by finite differences in the DFT code, 2 runs (5 atoms): 80 to 442 s each on 8 vCPUs (AMD EPYC, Intel Xeon).", "single points of a molecule or a capped cluster in HSE06-D3(BJ), ωB97M-V, r²SCAN+rVV10, in a triple-zeta basis, in the DFT code, 7 runs (5 to 19 atoms): 3 to 14 s each on 8 vCPUs (AMD EPYC).", "CCSD(T) of a molecule or a capped cluster in a triple-zeta basis, with MP2 in a quadruple-zeta one, in the DFT code, 4 runs (5 to 14 atoms): 5 to 45 s each on 8 vCPUs (AMD EPYC).", "CCSD(T) of a molecule or a capped cluster in a triple-zeta basis, with MP2 in a quadruple-zeta one, in the DFT code, 3 runs (19 atoms): 43 to 123 s each on 16 vCPUs (AMD EPYC, Intel Xeon)."]}